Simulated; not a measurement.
{"formula": "Cu3TaTe3Se", "space_group": "R3m", "property": "surface energy and band edges", "of": {"face": "(1 1 -2 0)", "termination": "Te, with half a plane of Cu at 0.08 Å and CuTaTeSe at 2.16 Å beneath it as cut"}, "method": {"name": "r²SCAN+rVV10 on a slab, with HSE06 for the band edges that are marked so", "program": "dft", "known_error": "In our tests on ten faces, ionisation energies were on average 0.4 eV off in HSE06 and 0.8 in r²SCAN, and up to 1.1 and 1.7 too low (MgO), and seven faces' affinities 0.3 and 0.4 eV off on average, and up to 0.9 and 1.2; the surface energy is untested."}, "notes": ["The cut isn't flat, but goes round some atoms.", "The slab is bare and stoichiometric. A learned potential (PET-OMat) chose its cut and starting positions, from which r²SCAN+rVV10 relaxed it, with its middle held. A reconstruction may have been missed.", "The values leave out spin–orbit coupling.", "The remaining notes are on the crystal's structure and ground state.", "r²SCAN+rVV10 puts Cu's and Ag's filled d levels too high, so such a compound's gap is typically 0.6 to 1.1 eV too narrow, and can close."], "structure": {"cell": {"a": 8.21, "c": 10.213}, "sites": [["Cu", "9b", 0.1645, 0.8355, 0], ["Ta", "3a", 0, 0, 0.1674], ["Te", "9b", 0.1757, 0.8243, 0.2537], ["Se", "3a", 0, 0, 0.9283]], "relaxed_in": "r²SCAN+rVV10", "starting_structure": "a guess, made by putting other elements into another crystal's structure, and relaxing or resizing it with learned potentials", "slab": {"atoms": 40, "thickness_A": 20.5, "surface_cell": {"a": 5.84, "b": 8.3, "gamma": 89.2}}}, "values": {"surface_energy_J_per_m2": 0.69, "ionisation_energy_eV": 4.48, "electron_affinity_eV": 3.27, "ionisation_energy_hse06_eV": 4.73, "electron_affinity_hse06_eV": 3.04, "gap_at_face_eV": 1.22, "tensile_surface_stress_averaged_over_directions_N_per_m": 0.1, "outer_atoms_move_out_from_slab_middle_A": {"Te": 0.02}}, "ground_state": {"method": "r²SCAN+rVV10", "program": "dft", "energy_above_hull_meV_per_atom": 2, "magnetic_order": "none"}, "notes_on_the_results": {"notes": ["The cut breaks 4.1 Cu–Se (2.45 Å) and 4.1 Cu–Te (2.60 Å) bonds per nm², besides 4.1 Cu–Ta (2.90 Å) contacts, for the two new faces together.", "Another cut of this face gives 0.72 J/m²."]}, "run_times": {"this_property": ["The learned potential PET-OMat, first guess at the structure, which DFT may not use (8 atoms): 11 s on 4 vCPUs (AMD EPYC).", "The learned potential PET-OMat, screening and relaxations of candidate slabs, 4 runs (at most 128 atoms): from 42 s (1 face) to 2.4 min (12 faces) on 16 vCPUs, summing to 5.5 min.", "r²SCAN+rVV10 single point, 19 runs: from 20 s (24 atoms, 12 k-points, cell with vacuum) to 2.3 min (40 atoms, 70 k-points, cell with vacuum) on 16 vCPUs (AMD EPYC), summing to 16 min.", "r²SCAN+rVV10 single point, 8 runs: from 15 s (8 atoms, 80 k-points) to 46 s (32 atoms, 9 k-points, cell with vacuum) on 4 vCPUs (AMD EPYC), summing to 3.4 min.", "r²SCAN+rVV10 relaxation in a fixed cell, 9 runs (cell with vacuum): from 17 s (32 atoms, 4 k-points, 5 steps) to 69 s (64 atoms, 4 k-points, 5 steps) on 16 vCPUs (AMD EPYC), summing to 5.5 min.", "r²SCAN+rVV10 single point with band energies, 4 runs (cell with vacuum): from 1.8 min (40 atoms, 12 k-points, bands at 29 k-points) to 1.9 min (64 atoms, 9 k-points, bands at 16 k-points) on 16 vCPUs (AMD EPYC), summing to 7.3 min.", "r²SCAN+rVV10 single point with band energies, 2 runs (8 atoms, bands at 1 k-point): 8 s (32 k-points) and 10 s (108 k-points) on 4 vCPUs (AMD EPYC).", "HSE06 single point with band energies (8 atoms, 108 k-points, bands at 3 k-points): 84 s on 16 vCPUs (AMD EPYC).", "HSE06 single point, 4 runs (cell with vacuum): from 65 s (24 atoms, 6 k-points) to 2.9 min (32 atoms, 9 k-points) on 16 vCPUs (AMD EPYC), summing to 7.7 min.", "Together these used 12 vCPU-hours.", "These runs were for 6 cuts of its faces together."]}}